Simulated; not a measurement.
{"material": "A free film of hexagonal (P-3m1) La2O3 with (0001) faces, 4 layers of cations thick, in a 2×2 cell, at its crystal's own lattice, with 3 × (HF taken up) on each face of the cell", "series": ["A free film of hexagonal (P-3m1) La2O3 with (0001) faces, 4 layers of cations thick, in a 2×2 cell, at its crystal's own lattice, with both faces ended alike. What changes is the ending.", "A free film of hexagonal (P-3m1) La2O3 with (0001) faces, 4 layers of cations thick, in a 2×2 cell, at its crystal's own lattice, with n × (HF taken up) on each face of the cell. What changes is the number n."], "method": "Plane-wave PAW DFT in VASP 6.6.1, with static nuclei and a 600 eV cutoff, on a neutral periodic film of La16O24F6H6 with 14 Å of vacuum and a dipole correction. It was cut from the crystal's r²SCAN+rVV10 structure (indexed on a cell of 3.927, 3.927 and 6.079 Å at 90.0°, 90.0° and 120.0°), with a face of 7.855 × 7.855 Å at 60.0°. Energies are on a 1×2 k-mesh that is shifted off Γ. Levels are on a 2×2 one with Γ, which can miss a band's edge, and so are HSE06's energies, as differences from r²SCAN+rVV10's. One-shot HSE06 is HSE06's energy and levels on r²SCAN+rVV10's orbitals, without self-consistency. There is no vibrational energy, substrate or electrode. The learned potential PET-MAD, with an electrostatic term of ours, relaxed 1409 arrangements of a face on 1 cut of the crystal, with the inside held, and then 96 whole films. With its steps, r²SCAN+rVV10 relaxed 7 structures, and this is the lowest. The others ended +0.77, +0.77, +0.78, +0.88, +1.04 and +1.04 eV from it. No larger cell was searched, and no other phase unless the film fell into it. Its cations were cut only as they can be in the face's smallest cell. Every atom was free, with no symmetry. The other functionals' values are single points on that structure and on its crystal's. By our own marks, a film keeps its phase if at most a twentieth of its middle layers' bonds break, as few are new, and as vectors they lie within 0.35 Å of the crystal's on average. A bond that moves by over 1.2 Å counts as broken.", "known_errors": ["We have no measured energy for this sort of ending.", "The crystals' ionisation energies in HSE06, one-shot or self-consistent, against 9 from photoemission on oxides and GaN: 7% off on average (our mark is 10%), and 3 are too large in size; the changes between them are 71% off (mark 50%), and 24 of 27 go the right way. This missed our marks.", "A search with twice the effort, from another seed, found a lower form, by over 0.02 J/m², in 3 of 34 films with an ending or moved ions that keep their phase. The largest gain was 0.09 J/m², or 8% of their mean surface energy.", "The records give the forms so found, but a film with no such start may have missed as much.", "With hydrogen on the faces, the levels depend on which of several nearly tied arrangements is lowest. In 33 of our first 94 watered films with several forms, those within 0.1 eV of each other differed by over 0.5 eV in the vacuum's step, and by up to 1.9 eV, or 30% of an ionisation energy.", "In PBEsol, Quantum ESPRESSO's energies for each area differ from VASP's by 1.1% on average, in 82 of our bare films.", "On average over the 28 of our bare La2O3 films that had both, one-shot HSE06 differs from self-consistent HSE06 by 0.1% in the energy for each area, +0.13 eV (+2.4%) in the ionisation energy and +0.15 eV (+3.5%) in the gap."], "doubts": ["Some of these results are doubtful; see the notes after them."], "thickness_at_the_crystal's_density_nm": 1.22, "r²SCAN+rVV10_phase": "Of the 80 bonds that its middle has as cut, it has broken 18, and it has made 0 new. As vectors they lie 0.95 Å from the crystal's. The coordination there is 6.5. So it has left its phase, as it was cut. Of the compound's crystals that we calculated, each turned and strained to fit, the nearest to its middle is hexagonal (P-3m1), with the atoms a root-mean-square 0.82 Å off. That is no close fit.", "energies": {"about": "The film's energy over that of its crystal and the gases, for the area of its two faces, so it's their mean. The cell takes up 6 HF, as free molecules at 0 K.", "excess_energy_J_per_m2": {"r²SCAN+rVV10": -1.232, "r²SCAN": -1.384, "PBEsol": -1.23, "LDA": -1.33, "one-shot HSE06": -1.431}, "the_compound's_usual_phase": "hexagonal (P-3m1)", "the_film's_energy_over_that_phase's_crystal_and_the_gases_meV_per_cation": {"r²SCAN+rVV10": -513.8, "r²SCAN": -577.1, "PBEsol": -512.7, "LDA": -554.4, "one-shot HSE06": -596.7}, "coverage": "5.61 × (HF taken up) per nm²", "energy_of_the_change_from_the_bare_film_eV": {"for": "each (HF taken up)", "r²SCAN+rVV10": -2.452, "r²SCAN": -2.419, "PBEsol": -2.25, "LDA": -2.553, "one-shot HSE06": -2.394, "methods_agree_on_the_sign": "yes"}}, "r²SCAN+rVV10_stress": {"about": "The film's stress beyond its crystal's, as the mean of its two faces. It's positive where a face would shrink, and x is along the cell's first axis.", "excess_stress_N_per_m": {"xx": -2.15, "yy": -2.0, "xy": 0.13}}, "levels_eV": {"the_top's_vacuum_over_the_bottom's": {"r²SCAN+rVV10": 0.0, "r²SCAN": 0.0, "PBEsol": 0.0, "LDA": 0.0}, "about_the_edges": "Against the vacuum beside each face. The film's own edges are its last filled and first empty levels, wherever in the film they lie.", "the_film's_own_edges": {"r²SCAN+rVV10": {"top": {"ionisation_energy": 3.66, "electron_affinity": 0.73}, "bottom": {"ionisation_energy": 3.66, "electron_affinity": 0.73}, "gap": 2.93}, "one-shot HSE06": {"top": {"ionisation_energy": 4.39, "electron_affinity": 0.76}, "bottom": {"ionisation_energy": 4.39, "electron_affinity": 0.76}, "gap": 3.63}}}, "r²SCAN+rVV10_structure": {"about": "Coordinations are Hoppe's effective ones, with their weighted bond lengths. An anion's charge is Bader's, with its hydrogens'. A face's anions are those down to 1.2 Å under its outer layer of cations.", "space_group_within_0.05_A": "C2", "its_cut_leaves_two_like_faces": true, "the_crystal": {"coordination": 6.0, "bond_A": 2.45, "bader_charge_e": 2.08, "anions": ["8 O on 4 cations at 2.38 Å, -1.36 e", "4 O on 6 cations at 2.71 Å, -1.43 e"]}, "layers_of_cations_from_the_top": {"coordination": [5.8, 6.5, 6.5, 5.8], "bond_A": [2.405, 2.433, 2.433, 2.405], "bader_charge_e": [2.16, 2.12, 2.12, 2.16]}, "spacings_between_them_A": [3.538, 3.12, 3.538], "their_changes_from_the_crystal's_percent": [18.6, 0.8, 18.7], "each_face's_anions_and_any_foreign_ones_inside": {"top": ["2 F on 3 cations at 2.53 Å, -0.84 e", "1 O on 3 cations at 2.37 Å, -1.36 e", "2 O on 4 cations at 2.44 Å, -1.36 e", "3 OH on 3 cations at 2.64 Å, -0.79 e"], "bottom": ["2 F on 3 cations at 2.53 Å, -0.84 e", "1 O on 3 cations at 2.37 Å, -1.36 e", "2 O on 4 cations at 2.44 Å, -1.36 e", "3 OH on 3 cations at 2.64 Å, -0.79 e"], "inside": ["2 F on 4 cations at 2.54 Å, -0.82 e"]}, "cell_A": [[7.855, 0.0, 0.0], [3.927, 6.803, 0.0], [0.0, 0.0, 28.8]], "fractional_positions": {"H": "0.2217 0.5585 0.7576; 0.1937 0.9873 0.7573; 0.6083 0.5544 0.7527; 0.3903 0.1632 0.2473; 0.8046 0.1817 0.2428; 0.7767 0.7808 0.2424", "O": "0.1757 0.5507 0.7272; 0.1636 0.0259 0.7253; 0.6556 0.5354 0.7213; 0.8645 0.6707 0.6558; 0.2966 0.2267 0.6533; 0.3211 0.7118 0.6503; 0.5198 0.3596 0.5938; 0.5140 0.8737 0.5937; 0.1597 0.5402 0.5358; 0.1600 0.0519 0.5354; 0.6745 0.5396 0.5302; 0.6682 0.0406 0.5248; 0.3306 0.7094 0.4752; 0.3242 0.2147 0.4698; 0.8387 0.2125 0.4646; 0.8390 0.7005 0.4642; 0.4847 0.3882 0.4063; 0.4789 0.8800 0.4062; 0.6775 0.0335 0.3498; 0.7020 0.5239 0.3467; 0.1340 0.5359 0.3442; 0.3430 0.1917 0.2787; 0.8349 0.1902 0.2747; 0.8228 0.7271 0.2728", "F": "0.6702 0.0468 0.7088; 0.8646 0.2151 0.6510; 0.9771 0.8924 0.5947; 0.0217 0.8701 0.4053; 0.1339 0.0805 0.3490; 0.3285 0.7175 0.2913", "La": "0.0113 0.3785 0.6932; 0.0074 0.8604 0.6762; 0.5027 0.8712 0.6694; 0.4923 0.3768 0.6692; 0.3433 0.7037 0.5602; 0.3491 0.2016 0.5570; 0.8224 0.7192 0.5509; 0.8209 0.2109 0.5487; 0.1778 0.0324 0.4513; 0.1764 0.5422 0.4491; 0.6496 0.5513 0.4430; 0.6554 0.0476 0.4399; 0.5063 0.8697 0.3308; 0.4959 0.3745 0.3306; 0.9911 0.8685 0.3238; 0.9872 0.3905 0.3068"}}, "notes_on_the_results": {"doubts": ["This film has left the phase that it was cut from, so its values are those of the lowest form that was found, and its energy for each area isn't that phase's surface energy. ", "It left that phase in PET-MAD's search, and r²SCAN+rVV10 has no result from a start that had it, so the phase may yet survive in DFT."]}, "run_times": ["a crystal's r²SCAN+rVV10 relaxation in VASP, with steps from PET-MAD (5 atoms): 461 s on 8 vCPUs (AMD EPYC).", "a search of the faces with the learned potential PET-MAD, 5 runs (10 to 52 atoms): 46 to 1,360 s each on 16 vCPUs (AMD EPYC, Intel Xeon).", "a film's r²SCAN+rVV10 relaxation in VASP, with steps from PET-MAD (10 atoms): 362 s on 8 vCPUs (AMD EPYC).", "a film's r²SCAN+rVV10 relaxation in VASP, with steps from PET-MAD, 7 runs (52 atoms): 1,131 to 2,077 s each on 16 vCPUs (AMD EPYC, Intel Xeon).", "relaxations with the learned potential PET-MAD (52 atoms): 58 s on 8 vCPUs (AMD EPYC).", "a film's single points in VASP, in r²SCAN+rVV10, r²SCAN, PBEsol and the LDA, with Bader's charges by critic2 (52 atoms): 1,558 s on 16 vCPUs (AMD EPYC).", "a film's one-shot HSE06 single point in VASP, after one in r²SCAN+rVV10 (52 atoms): 1,948 s on 16 vCPUs (Intel Xeon).", "a crystal's single points in VASP, in r²SCAN+rVV10, r²SCAN, PBEsol and the LDA, with Bader's charges by critic2, 3 runs (5 to 20 atoms): 153 to 705 s each on 8 vCPUs (AMD EPYC).", "a crystal's one-shot HSE06 single point in VASP, after one in r²SCAN+rVV10 (20 atoms): 252 s on 16 vCPUs (AMD EPYC).", "a crystal's one-shot HSE06 single point in VASP, after one in r²SCAN+rVV10, 2 runs (5 atoms): 136 to 155 s each on 8 vCPUs (AMD EPYC).", "a film's single points in VASP, in r²SCAN+rVV10, r²SCAN, PBEsol and the LDA, with Bader's charges by critic2 (10 atoms): 293 s on 8 vCPUs (AMD EPYC).", "a film's one-shot HSE06 single point in VASP, after one in r²SCAN+rVV10 (10 atoms): 175 s on 8 vCPUs (AMD EPYC).", "a film's HSE06 single point in VASP, after one in r²SCAN+rVV10 (10 atoms): 1,427 s on 16 vCPUs (AMD EPYC).", "a crystal's HSE06 single point in VASP, after one in r²SCAN+rVV10 (5 atoms): 2,116 s on 16 vCPUs (AMD EPYC).", "a molecule's r²SCAN+rVV10 relaxation in VASP, and its single points in the other functionals (2 atoms): 496 s on 16 vCPUs (AMD EPYC)."]}